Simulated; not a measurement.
{"formula": "CaIn5", "space_group": "Immm", "property": "optical response and colour of a metal", "method": {"name": "r²SCAN", "program": "dft", "known_error": "In our tests on 21 metals, its reflectance near 633 nm missed the measured one by 4 percentage points in the median, but by 19 to 28 in copper, TiN and AuAl₂, and in an earlier test by 38 in VN."}, "notes": ["The spectrum is that of independent particles, without local fields or spin–orbit coupling. The free electrons' damping isn't calculated, but taken as 0.1 eV. The transitions between bands are smeared by 0.1 eV, and their lifetimes, which would smooth peaks and dips, are left out.", "A reflectance is a flat surface's at normal incidence, and the colour is that of its mirror reflection in daylight. They and ε are means over polarisations. The film is free-standing and has that mean ε, and the sunlight is AM1.5G. The sphere is far smaller than the wavelength, and a value for a range is a mean over photon energy.", "The lowest plasmon is taken as the first energy at which ε₁ rises through zero with an ε₂ under 2, or under 5 if that zero is sharp. The strongest peak of energy loss can lie far higher. Over 8 eV ε₁ often grazes zero, so the plasmon can be many eV wide, and another zero could have counted. Its energy hasn't been tested against measurement."], "structure": {"cell": {"a": 5.16, "b": 6.559, "c": 9.259}, "sites": [["Ca", "2a", 0, 0, 0], ["In", "2d", 0.5, 0, 0.5], ["In", "8l", 0, 0.2474, 0.3337]], "relaxed_in": "r²SCAN", "starting_structure": "a calculated one from the Alexandria database"}, "values": {"unscreened_plasma_energy_of_free_electrons_eV": 6.48, "least_unscreened_plasma_energy_over_polarisations_eV": 6.25, "polarisation_of_plasmon_and_onset": "none, as they are those of the mean ε", "lowest_plasmon_eV": 11.33, "interband_onset_eV": null, "reflectance_percent": {"450 nm": 83, "550 nm": 83, "633 nm": 84, "650 nm": 84}, "permittivity_at_633_nm": {"ε1": -31, "ε2": 18}, "interband_ε2": {"0.5 eV": 129, "0.75 eV": 95, "1 eV": 83, "1.25 eV": 57, "1.5 eV": 39, "2 eV": 17, "3 eV": 5.8, "5 eV": 2.8}, "plasmonic_quality_−ε1/ε2_at_633_nm": 1.7, "colour_CIELAB": {"L*": 93, "a*": 0, "b*": 0, "C*": 0}, "sunlight_absorbed_by_an_opaque_piece_percent": 17, "daylight_through_a_10_nm_film_percent": 17, "width_of_hyperbolic_range_eV": 0.0, "absorption_of_a_small_sphere_in_water_um2_per_um3": {"400 to 700 nm": 7.4, "700 to 1350 nm": 1.6}, "mean_interband_ε2_from_800_to_2500_nm": 78}, "ground_state": {"method": "r²SCAN", "program": "dft", "energy_above_hull_meV_per_atom": 35, "magnetic_order": "none"}, "notes_on_the_results": {"notes": ["The free electrons' plasma energy is 6.48 eV (6.2 along a, 6.7 along b and 6.5 along c). With the transitions between bands, the lowest plasmon lies at 11.33 eV, where the mean ε₁ rises through zero and ε₂, with the free electrons' part, is 0.13.", "The mean ε₂ of the transitions between bands is already over 1 at 0.3 eV, the lowest energy that is looked at, so no onset is given. A clear window, in which it stays under 1 just above the plasmon, is looked for only where the plasmon lies under 5 eV.", "At 633 nm, depending on the polarisation, it reflects 87% along a, 82% along b and 83% along c, a contrast of 5 points.", "The absorption of a small sphere of it in water has no strong, clear peak between 0.5 and 5 eV, but rises to 142 μm² per μm³ by 5 eV. The sphere's plasmon needs ε₁ near −3.5 and a small ε₂."]}, "run_times": {"this_property": ["r²SCAN single point with independent-particle optics (6 atoms, 540 k-points, 89 bands, k·p interpolation between the k-points): 84 s on 4 vCPUs (Intel Xeon)."]}}